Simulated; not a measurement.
{"formula": "Nb2WCr", "space_group": "P4/mmm", "property": "electric field gradients and quadrupole couplings", "method": {"name": "r²SCAN", "program": "dft", "known_error": "In our tests on 74 crystals, none a known magnet or with a U, 83 quadrupole couplings lay typically 10% from the measured ones, but small ones can be far off, and in four salts with nearly degenerate d orbitals Fe's Mössbauer splittings were mostly 1.6 to 3 times too large."}, "notes": ["The gradients are for atoms at rest. Vzz is the tensor's principal value of largest size. A coupling is the size of eQVzz/h, for the isotope's tabulated quadrupole moment Q (Stone, IAEA, INDC(NDS)-0833, 2021).", "Spin–orbit coupling is left out, which can move the gradients at and beside W. In our tests it moved some heavy elements' by next to nothing, and Bi's in Bi₂Se₃ by over half.", "We haven't compared a gradient at W with measurement, so the known error doesn't cover it.", "The gradients are those of the magnetic state, whose order, uneven filling of the orbitals or slight distortion can give a site a gradient or an asymmetry that the structure's symmetry forbids. Where it makes a site's atoms differ, the largest is given. An NQR line leaves out the hyperfine field of that order, which would split it.", "The remaining notes are on the crystal's structure and ground state.", "r²SCAN puts the magnetic metals Cr, Fe and Co too low in energy beside many of their compounds, so one that has been made can seem unstable, most of all where that element is among its competing phases.", "r²SCAN can give a metal moments that are too large, or that the real one lacks, and can choose the wrong order."], "caution": "Some of these results are doubtful; see the notes after them.", "structure": {"cell": {"a": 4.491, "c": 3.178}, "sites": [["Nb", "2e", 0, 0.5, 0.5], ["W", "1a", 0, 0, 0], ["Cr", "1c", 0.5, 0.5, 0]], "relaxed_in": "r²SCAN", "starting_structure": "a calculated one from the Alexandria database"}, "values": {"sites": {"Nb": {"Vzz_1e21_V_per_m2": -2.7, "asymmetry": 0.77, "Vzz_axis": "at right angles to c", "isotope": "93Nb", "quadrupole_coupling_size_MHz": 20.9, "highest_NQR_line_MHz": 3.3}, "W": {"Vzz_1e21_V_per_m2": -5.57, "asymmetry": 0.0}, "Cr": {"Vzz_1e21_V_per_m2": 0.89, "asymmetry": 0.0, "isotope": "53Cr", "quadrupole_coupling_size_MHz": 3.23, "highest_NQR_line_MHz": 1.61}}}, "ground_state": {"method": "r²SCAN", "program": "dft", "energy_above_hull_meV_per_atom": 129, "magnetic_order": "antiferromagnetic"}, "notes_on_the_results": {"notes": ["By Löwdin's projections, Nb's d orbitals hold 4.34 electrons, and dxy + dx²−y² − (dxz + dyz)/2 − dz² is −0.07, with z along the axis of Vzz. These counts move charge from anions to cations, so they compare only between sites with like neighbours, and to about 0.03 electron. A positive imbalance makes Vzz more positive, but uneven p orbitals, which aren't counted, often outweigh it.", "At W and Cr, a coarser mesh of k-points may change the gradient by up to a quarter, or by 0.04 × 10²¹ V/m² where it is small."]}, "run_times": {"this_property": ["r²SCAN single point with electric field gradients, 2 runs (8 atoms, spin-polarised): 23 s (1,372 k-points) and 27 s (2,916 k-points) on 16 vCPUs (Intel Xeon).", "r²SCAN single point (8 atoms, 704 k-points, spin-polarised): 75 s on 4 vCPUs (Intel Xeon).", "Together these used 18 vCPU-minutes."]}}